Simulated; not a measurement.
{"formula": "Hf4N3S", "space_group": "P6_3/mmc", "property": "optical response and colour of a metal", "method": {"name": "r²SCAN", "program": "dft", "known_error": "In our tests on 21 metals, its reflectance near 633 nm missed the measured one by 4 percentage points in the median, but by 19 to 28 in copper, TiN and AuAl₂, and in an earlier test by 38 in VN."}, "notes": ["The spectrum is that of independent particles, without local fields or spin–orbit coupling. The free electrons' damping isn't calculated, but taken as 0.1 eV. The transitions between bands are smeared by 0.1 eV, and their lifetimes, which would smooth peaks and dips, are left out.", "A reflectance is a flat surface's at normal incidence, and the colour is that of its mirror reflection in daylight. They and ε are means over polarisations. The film is free-standing and has that mean ε, and the sunlight is AM1.5G. The sphere is far smaller than the wavelength, and a value for a range is a mean over photon energy.", "The lowest plasmon is taken as the first energy at which ε₁ rises through zero with an ε₂ under 2, or under 5 if that zero is sharp. The strongest peak of energy loss can lie far higher. Over 8 eV ε₁ often grazes zero, so the plasmon can be many eV wide, and another zero could have counted. Its energy hasn't been tested against measurement."], "structure": {"cell": {"a": 3.256, "c": 22.465}, "sites": [["Hf", "4e", 0, 0, 0.1696], ["Hf", "4f", "1/3", "2/3", 0.0594], ["N", "2a", 0, 0, 0], ["N", "4f", "1/3", "2/3", 0.6128], ["S", "2c", "1/3", "2/3", 0.25]], "relaxed_in": "r²SCAN", "starting_structure": "a calculated one from the Open Quantum Materials Database"}, "values": {"unscreened_plasma_energy_of_free_electrons_eV": 4.55, "least_unscreened_plasma_energy_over_polarisations_eV": 3.65, "polarisation_of_plasmon_and_onset": "across c", "lowest_plasmon_eV": 19.5, "interband_onset_eV": null, "reflectance_percent": {"450 nm": 73, "550 nm": 73, "633 nm": 71, "650 nm": 71}, "permittivity_at_633_nm": {"ε1": -11, "ε2": 25}, "interband_ε2": {"0.5 eV": 62, "0.75 eV": 38, "1 eV": 27, "1.25 eV": 43, "1.5 eV": 46, "2 eV": 25, "3 eV": 4.2, "5 eV": 5.1}, "plasmonic_quality_−ε1/ε2_at_633_nm": 0.43, "colour_CIELAB": {"L*": 88, "a*": -3, "b*": -1, "C*": 3}, "sunlight_absorbed_by_an_opaque_piece_percent": 31, "daylight_through_a_10_nm_film_percent": 18, "width_of_hyperbolic_range_eV": 0.0, "absorption_of_a_small_sphere_in_water_um2_per_um3": {"400 to 700 nm": 20, "700 to 1350 nm": 3.4}, "mean_interband_ε2_from_800_to_2500_nm": 41}, "ground_state": {"method": "r²SCAN", "program": "dft", "energy_above_hull_meV_per_atom": 104, "magnetic_order": "none"}, "notes_on_the_results": {"notes": ["The free electrons' plasma energy is 4.55 eV (4.9 across c and 3.6 along c). The plasmon is given for light polarised across c, where the crystal conducts best. That polarisation's ε₁ first rises through zero at 1.03 eV, but with an ε₂ of 32 that is too damped to count as a plasmon. The lowest zero that is sharp, or has little loss, is the plasmon at 19.50 eV.", "Up to 8 eV, the mean ε₂ of the transitions between bands has local peaks of 52 at 1.4 eV and 6.2 at 5.2 eV. For light polarised across c, the ε₂ of the transitions between bands is already over 1 at 0.3 eV, the lowest energy that is looked at, so no onset is given. A clear window, in which it stays under 1 just above the plasmon, is looked for only where the plasmon lies under 5 eV.", "At 633 nm, by axis, ε is −18 + 18i across c and 2.8 + 40i along c. Depending on the polarisation, it reflects 74% across c and 63% along c, a contrast of 11 points.", "Between 0.5 and 5 eV, a small sphere of it in water absorbs with its most prominent peak at 3.33 eV, where its cross-section for each volume is 93 μm² per μm³ and ε is −2.5 + 3.5i for the polarisation that absorbs most. The sphere's plasmon needs ε₁ near −3.5 and a small ε₂.", "From 1.35 eV to 2.01 eV, ε₁ is negative for one polarisation and positive for another, and that is the widest of several such stretches. But to count as hyperbolic it has to be larger in size than ε₂ in both, and no such range is 0.05 eV wide. Within that stretch it comes nearest at 1.43 eV, where ε is −14 + 59i across c and 9.6 + 38i along c."]}, "run_times": {"this_property": ["r²SCAN single point with independent-particle optics (16 atoms, 338 k-points, 234 bands, k·p interpolation between the k-points): 6.9 min on 4 vCPUs (Intel Xeon)."]}}